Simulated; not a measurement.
{"formula": "Li6Si2O7", "space_group": "P-42_1m", "property": "phonon spectrum", "method": {"name": "harmonic phonons by finite displacements in r²SCAN", "program": "The DFT code for the forces and phonopy 4.13 for the interpolation, with our own scripts for the force constants and sums", "known_error": "In our tests of r²SCAN on insulators without moments, the highest optical frequency at Γ, without any longitudinal shift, was typically 1.3% from the measured one (91 crystals) and the entropy at 298 K 1.2% (62), with nine in ten within about 6 and 4%, but one soft polar mode was 30% too low."}, "notes": ["The force constants are from frozen waves at 7 distinct wavevectors, on a superlattice that is at least 18 Å across.", "The LO–TO splitting is from Born charges and ε∞ found by perturbation theory with r²SCAN.", "The optical frequencies at Γ are without the shift of the longitudinal modes.", "The sums over the modes are given whether or not the crystal survives to each temperature, and leave out anharmonicity and thermal expansion.", "An instability between the calculated wavevectors could be missed, as could a weak one to a uniform strain.", "The Debye temperature is that of a Debye spectrum with the same mean frequency, and can lie far from the usual one, which rests on the sound waves.", "The dispersion's lines are in the reciprocal axes of the conventional cell, and run from Γ up to the wave that doubles the primitive cell. A point with * is interpolated, which is least sure for the lowest branches, and can make a real mode imaginary. At ζ = 0 the longitudinal modes have their shift for that direction.", "The remaining notes are on the crystal's structure and ground state.", "The gap in r²SCAN is typically 20 to 30% too narrow, by our tests."], "structure": {"cell": {"a": 7.693, "c": 4.83}, "sites": [["Li", "4e", 0.1109, 0.6109, 0.1854], ["Li", "8f", 0.0827, 0.136, 0.2036], ["Si", "4e", 0.3558, 0.8558, 0.3212], ["O", "2c", 0, 0.5, 0.8157], ["O", "4e", 0.3692, 0.8692, 0.656], ["O", "8f", 0.0985, 0.1635, 0.7897]], "relaxed_in": "r²SCAN", "starting_structure": "a measured one from the Crystallography Open Database"}, "values": {"has_imaginary_modes": false, "highest_frequency_cm-1": 1073, "optical_frequencies_at_gamma_cm-1": [132, 132, 156, 156, 179, 181, 196, 196, 212, 219, 219, 232, 236, 236, 246, 255, 260, 273, 273, 283, 290, 290, 291, 295, 307, 310, 310, 330, 330, 330, 334, 339, 339, 344, 344, 366, 376, 382, 393, 400, 402, 402, 424, 424, 425, 429, 443, 443, 465, 465, 472, 476, 477, 482, 492, 494, 497, 497, 518, 537, 551, 551, 576, 578, 600, 608, 608, 611, 632, 632, 641, 669, 683, 862, 862, 892, 892, 897, 900, 963, 963, 969, 980, 980, 1007, 1009, 1065], "highest_longitudinal_frequency_at_gamma_cm-1": 1073, "frequencies_at_zone_boundary_cm-1": {"M": [48, 48, 108, 108, 133, 133, 150, 150, 164, 164, 217, 217, 221, 221, 240, 240, 252, 252, 267, 267, 283, 283, 283, 283, 283, 283, 300, 300, 300, 300, 310, 310, 322, 322, 358, 358, 360, 360, 363, 363, 395, 395, 404, 404, 410, 410, 419, 419, 436, 436, 460, 460, 468, 468, 493, 493, 497, 497, 511, 511, 523, 523, 547, 547, 558, 558, 596, 596, 602, 602, 625, 625, 630, 630, 693, 693, 866, 866, 889, 889, 902, 902, 974, 974, 975, 975, 1009, 1009, 1062, 1062], "Z": [69, 109, 109, 126, 126, 152, 152, 160, 168, 168, 180, 201, 201, 217, 221, 236, 240, 240, 241, 265, 266, 266, 286, 286, 290, 300, 300, 310, 311, 322, 325, 325, 332, 332, 342, 346, 346, 364, 364, 364, 368, 393, 393, 394, 410, 410, 436, 440, 448, 450, 450, 457, 474, 474, 483, 488, 493, 493, 494, 500, 502, 531, 546, 559, 588, 588, 599, 600, 600, 604, 621, 629, 629, 644, 690, 701, 846, 846, 903, 903, 943, 948, 975, 975, 989, 989, 989, 990, 1032, 1063], "X": [81, 81, 105, 105, 131, 131, 162, 162, 186, 186, 200, 200, 221, 221, 233, 233, 255, 255, 267, 267, 276, 276, 282, 282, 293, 293, 302, 302, 306, 306, 314, 314, 318, 318, 330, 330, 357, 357, 378, 378, 382, 382, 398, 398, 414, 414, 436, 436, 444, 444, 461, 461, 465, 465, 480, 480, 500, 500, 508, 508, 522, 522, 542, 542, 574, 574, 582, 582, 608, 608, 628, 628, 642, 642, 681, 681, 867, 867, 894, 894, 900, 900, 966, 966, 978, 978, 1009, 1009, 1063, 1063], "R": [99, 99, 128, 128, 150, 150, 155, 155, 182, 182, 203, 203, 211, 211, 216, 216, 239, 239, 248, 248, 258, 258, 276, 276, 295, 295, 296, 296, 300, 300, 316, 316, 327, 327, 349, 349, 365, 365, 368, 368, 378, 378, 393, 393, 411, 411, 434, 434, 448, 448, 458, 458, 479, 479, 488, 488, 502, 502, 515, 515, 518, 518, 549, 549, 573, 573, 596, 596, 608, 608, 618, 618, 637, 637, 694, 694, 849, 849, 902, 902, 947, 947, 977, 977, 987, 987, 993, 993, 1047, 1047], "A": [104, 104, 131, 131, 132, 132, 173, 173, 181, 181, 185, 185, 203, 203, 216, 216, 234, 234, 245, 245, 251, 251, 269, 269, 300, 300, 309, 309, 317, 317, 320, 320, 328, 328, 340, 340, 353, 353, 366, 366, 389, 389, 405, 405, 415, 415, 435, 435, 448, 448, 458, 458, 476, 476, 496, 496, 499, 499, 509, 509, 513, 513, 555, 555, 562, 562, 599, 599, 609, 609, 613, 613, 638, 638, 693, 693, 854, 854, 901, 901, 949, 949, 975, 975, 980, 980, 1005, 1005, 1043, 1043]}, "dispersion_cm-1": {"(ζ, 0, 0)": {"ζ = 0": [0, 0, 0, 132, 132, 156, 157, 179, 181, 196, 201, 212, 219, 229, 232, 236, 239, 246, 255, 260, 273, 278, 283, 290, 291, 291, 295, 307, 310, 313, 330, 330, 334, 339, 339, 339, 344, 350, 366, 376, 382, 393, 400, 402, 421, 424, 425, 429, 429, 443, 446, 465, 468, 472, 476, 477, 482, 492, 494, 497, 517, 533, 537, 551, 576, 578, 588, 600, 608, 611, 620, 632, 641, 651, 669, 683, 862, 872, 892, 897, 900, 904, 963, 969, 971, 980, 1007, 1009, 1062, 1065], "ζ = 1/4*": [53, 65, 88, 108, 112, 150, 163, 169, 188, 190, 202, 205, 212, 227, 230, 241, 245, 261, 261, 263, 275, 281, 281, 288, 291, 297, 297, 298, 305, 313, 314, 318, 323, 328, 337, 337, 352, 363, 368, 373, 380, 386, 396, 408, 416, 423, 426, 431, 443, 444, 453, 463, 464, 471, 473, 483, 493, 499, 500, 500, 514, 522, 542, 559, 568, 574, 586, 594, 609, 613, 615, 634, 639, 649, 674, 683, 864, 870, 892, 898, 901, 901, 964, 968, 975, 979, 1008, 1010, 1062, 1064], "ζ = 1/2": [81, 81, 105, 105, 131, 131, 162, 162, 186, 186, 200, 200, 221, 221, 233, 233, 255, 255, 267, 267, 276, 276, 282, 282, 293, 293, 302, 302, 306, 306, 314, 314, 318, 318, 330, 330, 357, 357, 378, 378, 382, 382, 398, 398, 414, 414, 436, 436, 444, 444, 461, 461, 465, 465, 480, 480, 500, 500, 508, 508, 522, 522, 542, 542, 574, 574, 582, 582, 608, 608, 628, 628, 642, 642, 681, 681, 867, 867, 894, 894, 900, 900, 966, 966, 978, 978, 1009, 1009, 1063, 1063]}, "(ζ, ζ, 0)": {"ζ = 0": [0, 0, 0, 132, 132, 156, 157, 179, 181, 196, 201, 212, 219, 229, 232, 236, 239, 246, 255, 260, 273, 278, 283, 290, 291, 291, 295, 307, 310, 313, 330, 330, 334, 339, 339, 339, 344, 350, 366, 376, 382, 393, 400, 402, 421, 424, 425, 429, 429, 443, 446, 465, 468, 472, 476, 477, 482, 492, 494, 497, 517, 533, 537, 551, 576, 578, 588, 600, 608, 611, 620, 632, 641, 651, 669, 683, 862, 872, 892, 897, 900, 904, 963, 969, 971, 980, 1007, 1009, 1062, 1065], "ζ = 1/4*": [47, 73, 81, 106, 145, 149, 162, 164, 164, 183, 187, 212, 220, 224, 237, 241, 251, 254, 266, 267, 276, 280, 280, 285, 289, 293, 294, 302, 303, 311, 313, 318, 322, 327, 327, 352, 355, 359, 368, 374, 383, 390, 396, 405, 411, 421, 423, 429, 441, 448, 458, 459, 468, 470, 475, 482, 497, 502, 505, 509, 514, 518, 547, 554, 562, 576, 579, 603, 605, 610, 615, 630, 634, 641, 680, 692, 864, 870, 890, 897, 900, 901, 965, 972, 974, 978, 1008, 1010, 1062, 1064], "ζ = 1/2": [48, 48, 108, 108, 133, 133, 150, 150, 164, 164, 217, 217, 221, 221, 240, 240, 252, 252, 267, 267, 283, 283, 283, 283, 283, 283, 300, 300, 300, 300, 310, 310, 322, 322, 358, 358, 360, 360, 363, 363, 395, 395, 404, 404, 410, 410, 419, 419, 436, 436, 460, 460, 468, 468, 493, 493, 497, 497, 511, 511, 523, 523, 547, 547, 558, 558, 596, 596, 602, 602, 625, 625, 630, 630, 693, 693, 866, 866, 889, 889, 902, 902, 974, 974, 975, 975, 1009, 1009, 1062, 1062]}, "(0, 0, ζ)": {"ζ = 0": [0, 0, 0, 132, 132, 156, 156, 179, 181, 196, 196, 212, 219, 219, 232, 236, 236, 246, 255, 260, 273, 273, 285, 290, 290, 291, 295, 307, 310, 310, 330, 330, 334, 339, 339, 344, 344, 363, 366, 382, 393, 400, 402, 402, 424, 424, 424, 429, 443, 443, 465, 465, 472, 476, 477, 482, 489, 494, 497, 497, 517, 518, 537, 551, 551, 577, 578, 608, 608, 611, 617, 632, 632, 641, 669, 692, 862, 862, 892, 892, 897, 933, 963, 963, 969, 980, 980, 1007, 1065, 1073], "ζ = 1/4*": [81, 81, 118, 121, 121, 139, 149, 149, 177, 190, 190, 200, 200, 203, 221, 246, 251, 251, 251, 253, 273, 273, 276, 276, 286, 289, 311, 311, 317, 321, 328, 330, 330, 330, 340, 347, 347, 359, 370, 381, 383, 386, 396, 396, 418, 418, 430, 442, 444, 444, 455, 467, 477, 477, 477, 487, 489, 489, 493, 497, 504, 525, 542, 566, 566, 572, 586, 609, 613, 613, 615, 628, 628, 644, 684, 696, 852, 852, 899, 899, 921, 938, 971, 971, 977, 983, 983, 1000, 1051, 1069], "ζ = 1/2": [69, 109, 109, 126, 126, 152, 152, 160, 168, 168, 180, 201, 201, 217, 221, 236, 240, 240, 241, 265, 266, 266, 286, 286, 290, 300, 300, 310, 311, 322, 325, 325, 332, 332, 342, 346, 346, 364, 364, 364, 368, 393, 393, 394, 410, 410, 436, 440, 448, 450, 450, 457, 474, 474, 483, 488, 493, 493, 494, 500, 502, 531, 546, 559, 588, 588, 599, 600, 600, 604, 621, 629, 629, 644, 690, 701, 846, 846, 903, 903, 943, 948, 975, 975, 989, 989, 989, 990, 1032, 1063]}}, "density_of_states": {"bin_width_cm-1": 100, "percent_of_modes": [2, 11, 17, 19, 16, 11, 9, 0, 4, 8, 4]}, "mean_frequency_cm-1": 466, "mean_frequency_by_element_cm-1": {"Li": 408, "Si": 590, "O": 480}, "debye_temperature_of_the_mean_frequency_K": 893, "widest_gap_cm-1": 144, "branch_groups": [{"branches": 74, "range_cm-1": [0, 651], "kinetic_energy_percent": {"Li": 48, "O": 43}}, {"branches": 2, "range_cm-1": [669, 701], "kinetic_energy_percent": {"Si": 38, "O": 38, "Li": 24}}, {"branches": 2, "range_cm-1": [845, 872], "kinetic_energy_percent": {"O": 74, "Si": 25}}, {"branches": 4, "range_cm-1": [889, 949], "kinetic_energy_percent": {"O": 82, "Si": 16}}, {"branches": 6, "range_cm-1": [963, 1010], "kinetic_energy_percent": {"O": 58, "Si": 41}}, {"branches": 2, "range_cm-1": [1032, 1073], "kinetic_energy_percent": {"O": 58, "Si": 40}}], "zero_point_energy_meV_per_atom": 86.6, "vibrational_free_energy_meV_per_atom": {"50 K": 87, "100 K": 86, "200 K": 80, "298 K": 69, "600 K": 2, "1000 K": -139}, "vibrational_entropy_J_per_K_mol_atoms": {"50 K": 0.4, "100 K": 2.4, "200 K": 8.2, "298 K": 14.0, "600 K": 27.8, "1000 K": 39.6}, "isochoric_heat_capacity_J_per_K_mol_atoms": {"50 K": 1.2, "100 K": 5.0, "200 K": 12.3, "298 K": 16.7, "600 K": 22.1, "1000 K": 23.8}, "isochoric_specific_heat_at_298_K_J_per_g_K": 1.19, "mean_on_site_force_constant_N_per_m": {"Li": 77, "Si": 754, "O": 296}, "rms_displacement_along_one_axis_at_298_K_Å": {"Li": 0.114, "Si": 0.065, "O": 0.094}, "rms_displacement_along_one_axis_at_0_K_Å": {"Li": 0.084, "Si": 0.041, "O": 0.059}, "rms_displacement_by_axis_at_298_K_Å": {"Li": {"c": 0.126, "perpendicular to c": 0.108}, "Si": {"c": 0.066, "perpendicular to c": 0.065}, "O": {"c": 0.089, "perpendicular to c": 0.096}}}, "ground_state": {"method": "r²SCAN", "program": "dft", "energy_above_hull_meV_per_atom": 16, "magnetic_order": "none"}, "notes_on_the_results": {"notes": ["The zone's boundary is listed only where a wave doubles the cell. The softest mode there has 72% of its kinetic energy on O, 16% on Li and 12% on Si, and moves the atoms mostly perpendicular to c. O moves furthest."]}, "run_times": {"this_property": ["r²SCAN single point (30 atoms, 64 k-points): 22 s on 4 vCPUs (AMD EPYC).", "r²SCAN single point, 163 runs: from 5 s (30 atoms, 64 k-points) to 75 s (120 atoms, 16 k-points) on 16 vCPUs, summing to 69 min.", "r²SCAN DFPT permittivity and Born charges with their ground state (30 atoms, 45 k-points, further k-points of its own for the field's response): 30 s on 4 vCPUs (Intel Xeon 6975P-C).", "phonopy, phonon spectrum and thermal properties from given force constants (30 atoms): 7 s on 4 vCPUs (AMD EPYC).", "phonopy, phonon density of states from given force constants (30 atoms): 4 s on 4 vCPUs (AMD EPYC).", "phonopy, phonon dispersion from given force constants (30 atoms): 3 s on 4 vCPUs (AMD EPYC).", "Together these used 19 vCPU-hours."]}}